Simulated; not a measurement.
{"material": "amorphous Si₉₁Zr₉ oxide", "nominal_atomic_percent": {"O": 66.67, "Si": 30.33, "Zr": 3.0}, "how_its_cells_were_made": "The learned potential PET-MAD-S 1.6 cooled 6 melts of about 99 atoms (starting temperature 4200 to 4500 K) at 92 to 99 K/ps, with its pressure corrected to DFT's, to 45% of their starting temperature, and then to 300 K in a few ps. VASP, in r²SCAN+rVV10 without spin, then relaxed each glass's atoms and volume at 0 K. Springs kept the hot anions from pairing. So fast a quench leaves more disorder than a real glass has, and the composition may really crystallise or unmix.", "cell": "Number 1 of 6. One cell's values scatter about the glass's.", "atoms_in_the_cell": {"O": 66, "Si": 30, "Zr": 3}, "structure": {"method": "A learned potential's quench, last relaxed in r²SCAN+rVV10 by our DFT code.", "cubic_cell_side_angstrom": 11.468, "positions_angstrom": {"O": [[2.0, 2.64, 5.97], [1.43, 0.8, 10.38], [6.33, 9.5, 8.69], [11.18, 4.7, 8.57], [5.28, 8.15, 1.52], [9.38, 5.69, 7.03], [11.11, 6.83, 5.29], [10.1, 8.2, 7.28], [7.62, 4.11, 5.13], [0.95, 9.28, 2.17], [5.03, 8.61, 6.7], [1.51, 3.28, 10.09], [7.94, 2.75, 0.03], [9.17, 5.98, 9.66], [0.87, 7.01, 7.81], [5.39, 4.17, 3.72], [0.27, 4.75, 0.52], [2.44, 0.05, 6.32], [1.68, 5.77, 9.96], [3.44, 4.86, 5.23], [10.83, 5.45, 2.93], [3.31, 8.96, 3.15], [0.9, 9.63, 7.37], [11.14, 7.21, 1.12], [6.23, 4.87, 7.9], [7.48, 9.56, 5.81], [3.75, 2.14, 10.8], [7.63, 7.92, 2.41], [1.44, 7.12, 3.59], [9.15, 5.5, 0.73], [6.38, 1.84, 4.6], [6.49, 0.99, 1.41], [11.4, 1.13, 8.24], [5.69, 8.92, 4.11], [7.5, 7.44, 11.37], [1.39, 9.56, 4.8], [8.71, 0.31, 0.34], [2.04, 4.8, 7.39], [8.04, 10.72, 2.82], [11.33, 0.04, 5.84], [6.94, 9.9, 0.63], [10.26, 9.47, 0.6], [5.49, 11.13, 5.8], [7.25, 7.45, 7.62], [8.52, 7.21, 5.23], [5.48, 3.4, 0.81], [6.87, 5.24, 10.46], [9.39, 1.78, 6.77], [4.32, 6.59, 3.33], [10.14, 8.71, 3.2], [8.27, 1.3, 9.29], [11.4, 8.58, 9.66], [7.45, 3.15, 2.58], [0.94, 4.72, 4.85], [4.4, 1.89, 6.33], [10.68, 10.98, 10.09], [2.82, 1.72, 8.35], [8.9, 9.11, 9.81], [10.4, 1.99, 10.62], [8.63, 3.66, 8.34], [9.46, 10.82, 7.54], [6.83, 1.71, 7.2], [2.94, 4.39, 0.49], [5.14, 6.96, 9.04], [5.67, 6.21, 5.41], [4.54, 4.49, 9.95]], "Si": [[1.11, 5.55, 8.46], [2.11, 4.25, 5.86], [5.85, 9.56, 5.64], [11.38, 0.91, 9.85], [0.36, 6.01, 4.09], [5.71, 5.41, 9.33], [6.84, 8.35, 1.07], [6.75, 3.32, 4.03], [10.67, 5.69, 1.32], [8.83, 1.58, 10.81], [10.3, 9.5, 10.46], [1.76, 8.72, 3.46], [7.56, 11.21, 1.35], [10.41, 0.56, 7.07], [1.58, 4.58, 11.07], [4.23, 3.62, 11.29], [4.68, 8.13, 3.03], [5.8, 8.1, 8.08], [2.44, 1.96, 9.88], [2.89, 1.55, 6.75], [6.82, 2.57, 1.2], [1.17, 10.55, 6.05], [9.6, 4.94, 8.49], [8.19, 6.03, 10.97], [8.24, 2.12, 7.88], [5.83, 1.25, 5.99], [9.81, 7.01, 6.15], [0.13, 8.41, 8.07], [10.96, 8.67, 1.81], [4.68, 5.44, 4.41]], "Zr": [[7.22, 5.63, 6.36], [8.29, 9.01, 3.85], [8.22, 9.37, 8.0]]}}, "density": {"method": "The volume that VASP's r²SCAN+rVV10 gave after the learned potential's quench.", "known_error": "It was 4% from the measured density (root mean square) in 45 oxide glasses and dense films.", "g_per_cm3": 2.39}, "thermal_conductivity": {"method": "Calculated by the harmonic theory of Allen and Feldman, in r²SCAN+rVV10 without spin, by our plane-wave PAW DFT code. That relaxed the cell's atoms again at its volume, to 0.003 eV/Å, and found its force constants by perturbation theory, at 500 eV and Γ. They were interpolated to 4×4×4 wavevectors, with the long-ranged forces of the Born charges. A mode's diffusivity sums its couplings to the others by the heat flux, and we gave that sum's delta function a Gaussian's standard deviation of 1.5 meV, which is four spacings of the lower half of the modes. The modes have Bose–Einstein statistics, and the structure is frozen at every temperature. Anharmonicity, the long free paths of sound waves, any electrons' heat and a film's interfaces are left out.", "known_error": "It usually reads low, and it failed its check on films. For about 55 bulk oxide glasses at room temperature, it gave a median 0.8 of the measured value, and 0.65 to 1.1 for eight in ten. About a quarter of those were measured as diffusivities, which we multiplied by our own heat capacities. For 19 oxide and nitride films the median was 0.8 too, but that range was 0.5 to 1.6, and it predicted the changes between one laboratory's films no better than assuming none. In–Zn and In–Ga–Zn oxides read 0.45 to 0.75, and no oxide of Hf or Zr could be checked. Other temperatures are nearly unchecked, and the cold values can be much lower still, as Si₃N₄'s was at 100 K.", "at_300_k_w_per_m_k": 0.824, "along_x_y_and_z_at_300_k_w_per_m_k": [0.814, 0.812, 0.846], "by_temperature_w_per_m_k": {"100 K": 0.405, "150 K": 0.567, "200 K": 0.68, "250 K": 0.762, "300 K": 0.824, "400 K": 0.909, "500 K": 0.962, "600 K": 0.996}}, "dielectric_response": {"method": "Perturbation theory in r²SCAN+rVV10 by our DFT code, on a shifted 2×2×2 mesh, with the ions' part from the harmonic modes at Γ. One soft mode can dominate that part in a cell.", "known_error": "These weren't themselves checked against measurements. In 356 oxide cells both constants were a median 2% above those of a method in VASP, whose static constant erred by about 25% against measured oxides. That one was 1.6 to 1.8 times too high for five of nine films with much La or Zr, and only 0.4 to 0.6 of the four highest measured constants, those of Nb₂O₅, SrTa₂O₆, LaLuO₃ and a bismuth borate.", "electronic_dielectric_constant": 2.24, "static_dielectric_constant": 4.32, "mean_born_charges_e": {"O": -1.66, "Si": 3.23, "Zr": 4.15}}, "run_times": ["r²SCAN+rVV10 relaxation, perturbation theory with a field and Allen–Feldman sums in our DFT code (99 atoms): 873 s on 16 vCPUs (AMD EPYC)."]}